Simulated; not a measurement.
{"formula": "BiNiO3", "space_group": "R3", "property": "lattice thermal conductivity", "of": {"temperature_K": 300}, "method": {"name": "the phonons' Boltzmann equation with three-phonon, four-phonon and isotope scattering but none by spins, and wave-like tunnelling between branches, on forces from r²SCAN+U", "program": "The DFT code, phono3py 4.13 and FourPhonon 1.3, with our own scripts for the force constants", "known_error": "In our test of r²SCAN near 300 K on 44 crystals that are bonded in three dimensions, it lay typically 13% above single crystals' measured values and 50% above polycrystals', and one in ten was off by a factor of 2. None of those was a metal or a magnet, or held hydrogen."}, "notes": ["The crystal is taken as perfectly ordered, and any mixing of its elements on one kind of site, as in a solid solution, would usually lower the conductivity, and greatly if their masses differ widely.", "The conductivity is a mean over directions, for the perfect lattice as it is at 0 K, whether or not that survives to this temperature.", "The force constants were fitted to the forces in 142 randomly displaced supercells, with Born charges found by perturbation theory with PBEsol+U, on the crystal as relaxed in that, with a U of 6.2 eV on Ni.", "The forces are those of the ferrimagnetic state that was calculated, at 0 K. Heat that the spins carry is left out, and so is their scattering of phonons. That scattering would lower the lattice's part, above all where the spins are disordered. In our test at 300 K, MnF₂, MnO and MnTe, and NiO and Fe₂O₃ with a U, came out at 0.7 to 1.4 times their measured conductivities, but Cr₂O₃ at 3.4 times.", "The strongest bonds set the cubic forces' share, which says little of a loosely held atom.", "The carriers' medians are weighted by the heat that each mode carries, and that of the free path needn't be the product of the other two. These medians follow whichever modes still carry the heat, so more scattering can raise them.", "Branches are counted from the lowest at each wavevector.", "The phonons' mesh has 1,089 wavevectors, and a listed mode's share of the heat is that of all its equivalent wavevectors together. The modes nearest Γ also stand for the longer waves that the mesh misses, so their shares, and those of the lowest frequencies, depend on the mesh.", "Tunnelling between branches is in the conductivity, and is left out of the shares of the heat and of the medians.", "The grains' walls are taken to scatter every phonon. The values by axis within one grain have the bulk crystal's tunnelling.", "An element's sites are numbered in the order in which the structure lists them.", "The heat capacity and the diffusivity too are the vibrations' alone.", "Wavevectors q are in the reciprocal axes of the conventional cell.", "The vibrations are calculated without spin–orbit coupling, which can shift them with such heavy atoms.", "The remaining notes are on the crystal's structure and ground state.", "In our tests on oxides of divalent Mn or Ni, the gap in r²SCAN with a U was mostly too narrow, by up to 1.8 eV.", "r²SCAN+U can choose the wrong magnetic order, or give one to a crystal that really has none."], "values": {"conductivity_W_per_m_K": 5.3, "conductivity_by_axis_W_per_m_K": {"a": 5.5, "b": 5.5, "c": 4.9}, "isotopically_pure_conductivity_W_per_m_K": 5.3, "conductivity_in_100_nm_grains_W_per_m_K": 3.1, "conductivity_by_axis_within_one_100_nm_grain_W_per_m_K": {"a": 3.2, "b": 3.2, "c": 2.8}, "frequency_below_which_heat_is_carried_in_100_nm_grains_cm-1": {"50%": 58, "90%": 133}, "percent_of_heat_by_the_lowest_three_branches_in_100_nm_grains": 83, "lattice_thermal_diffusivity_mm2_per_s": 1.9, "isochoric_heat_capacity_MJ_per_m3_K": 2.78, "heat_carriers": {"median_free_path_nm": 73, "median_speed_km_per_s": 2.4, "median_lifetime_ps": 23, "percent_of_heat_capacity_that_carries_half_the_heat": 0.42}, "frequency_below_which_heat_is_carried_cm-1": {"50%": 46, "90%": 84}, "percent_of_heat_by_frequency_cm-1": {"0 to 20": 7, "20 to 40": 37, "40 to 60": 26, "60 to 80": 17, "80 to 100": 4, "100 to 120": 2, "120 to 140": 1, "140 to 160": 0, "160 to 180": 1, "over 180": 5}, "percent_of_heat_by_branch": {"1": 31, "2": 27, "3": 33, "4": 1, "5": 1, "6": 1, "7 to 30": 6}, "modes_that_carry_the_most_heat": [{"branch": 3, "at": "q = (1/11, 0, 0)", "equivalent_wavevectors": 6, "frequency_cm-1": 34, "speed_km_per_s": 5.2, "lifetime_ps": 64, "percent_of_heat": 10.1}, {"branch": 1, "at": "q = (1/11, 0, 0)", "equivalent_wavevectors": 6, "frequency_cm-1": 16, "speed_km_per_s": 2.6, "lifetime_ps": 93, "percent_of_heat": 3.7}, {"branch": 1, "at": "q = (0, 1/11, 1/3)", "equivalent_wavevectors": 6, "frequency_cm-1": 25, "speed_km_per_s": 2.4, "lifetime_ps": 100, "percent_of_heat": 3.5}, {"branch": 3, "at": "q = (0, 0, 1/3)", "equivalent_wavevectors": 2, "frequency_cm-1": 34, "speed_km_per_s": 4.2, "lifetime_ps": 69, "percent_of_heat": 3.4}, {"branch": 2, "at": "q = (1/11, 0, 0)", "equivalent_wavevectors": 6, "frequency_cm-1": 18, "speed_km_per_s": 2.8, "lifetime_ps": 73, "percent_of_heat": 3.3}, {"branch": 1, "at": "q = (1/11, 0, 1/3)", "equivalent_wavevectors": 6, "frequency_cm-1": 25, "speed_km_per_s": 2.4, "lifetime_ps": 85, "percent_of_heat": 3.0}, {"branch": 3, "at": "q = (1/11, 0, 1/3)", "equivalent_wavevectors": 6, "frequency_cm-1": 48, "speed_km_per_s": 4.5, "lifetime_ps": 24, "percent_of_heat": 2.9}, {"branch": 3, "at": "q = (1/11, 1/11, 0)", "equivalent_wavevectors": 6, "frequency_cm-1": 57, "speed_km_per_s": 4.7, "lifetime_ps": 27, "percent_of_heat": 2.8}], "heat_capacity_weighted_anharmonic_linewidth_percent_of_frequency": 2.4, "cubic_forces_at_classical_thermal_displacements_percent_of_harmonic": 17, "four_phonon_percent_of_heat_carrying_phonons_scattering": 4, "tunnelling_percent_of_conductivity": 6}, "structure": {"cell": {"a": 5.439, "c": 14.417}, "sites": [["Bi", "3a", 0, 0, 0], ["Bi", "3a", 0, 0, 0.4866], ["Ni", "3a", 0, 0, 0.205], ["Ni", "3a", 0, 0, 0.7015], ["O", "9b", 0.0343, 0.6861, 0.2758], ["O", "9b", 0.0787, 0.356, 0.7708]], "relaxed_in": "r²SCAN+U (U = 2.4 eV on Ni)", "starting_structure": "a calculated one from the Alexandria database"}, "ground_state": {"method": "r²SCAN+U", "program": "dft", "energy_above_hull_meV_per_atom": 37, "magnetic_order": "ferrimagnetic"}, "notes_on_the_results": {"notes": ["The conductivity would be 4% higher without four-phonon scattering, and unchanged in the relaxation-time approximation.", "Our own correction for the longest sound waves, which phono3py's mesh samples poorly, gives 15% of the conductivity.", "Tunnelling isn't calculated again for the mean values without four-phonon scattering, with one isotope of each element and in grains, but is held at 0.31 W/(m K).", "By the fitted force constants, the lowest optical mode at Γ is 112 cm⁻¹, moving the atoms mostly along c, with 83% of its kinetic energy on Bi (59% on Bi2 and 24% on Bi1) and 12% on Ni (12% on Ni1); and the lowest mode of the waves that double the cell, at q = (0, 1/2, 1), is 66 cm⁻¹, with 85% of its kinetic energy on Bi (71% on Bi2 and 14% on Bi1).", "A separate calculation of its harmonic spectrum, by frozen waves, found no imaginary mode at its own wavevectors.", "The remaining notes are on the crystal's structure and ground state.", "Its opposed Ni moments are equal, as in an antiferromagnet, and it counts as ferrimagnetic only because no symmetry relates their sites."]}, "run_times": {"this_property": ["Drawing of randomly displaced supercells: 2 s on 4 vCPUs (AMD EPYC).", "r²SCAN+U single point, 124 runs (spin-polarised): from 15 s (30 atoms, 18 k-points) to 68 s (50 atoms, 20 k-points) on 16 vCPUs (AMD EPYC), summing to 57 min.", "r²SCAN+U single point, 22 runs (30 atoms, 12 k-points, spin-polarised): 26 to 60 s each on 4 vCPUs (AMD EPYC), summing to 16 min.", "PBEsol+U single point, 3 runs (10 atoms, spin-polarised): from 14 s (98 k-points) to 39 s (400 k-points) on 4 vCPUs (AMD EPYC), summing to 85 s.", "PBEsol+U relaxation (10 atoms, 162 k-points, spin-polarised, 6 steps): 12 s on 16 vCPUs (AMD EPYC).", "PBEsol+U single point with band energies (10 atoms, 7×7×7 k-mesh, bands at 174 k-points, spin-polarised): 39 s on 16 vCPUs (AMD EPYC).", "PBEsol+U single point with band energies, 2 runs (10 atoms, 7×7×7 k-mesh, spin-polarised): 31 s (bands at 15 k-points) and 37 s (bands at 33 k-points) on 4 vCPUs (AMD EPYC).", "PBEsol+U DFPT permittivity and Born charges with their ground state (10 atoms, 6×6×6 k-mesh, 6×6×6 k-mesh for the field's response in a reduced basis, 800-point k-mesh for the sum of the electric susceptibility, spin-polarised): 4.0 min on 16 vCPUs (AMD EPYC).", "phono3py and FourPhonon, phonon Boltzmann transport with three-phonon scattering and randomly sampled four-phonon processes, after a fit of force constants to given forces (10 atoms, 1,089 three-phonon q-points): 3.5 min on 16 vCPUs (AMD EPYC).", "Together these used 19 vCPU-hours."]}}